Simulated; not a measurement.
{"formula": "Sr3CuNb2O9", "space_group": "C2/m", "property": "effective masses", "method": {"name": "r²SCAN without spin–orbit coupling or phonons, as the bare bands' conductivity masses, averaged over each edge's carriers at 300 K", "program": "The DFT code and BoltzTraP2 26.3.1", "known_error": "We have no test on magnets, whose masses depend strongly on the functional."}, "notes": ["A carrier's mass is the harmonic mean over directions.", "The distance to the next band is the least at one k-point, among the states within 0.1 eV of the edge.", "The masses are averaged over magnetic domains.", "The moments are held in their order, which a real crystal may have lost at 300 K. Another order, even of nearly the same energy, can halve or double a heavy mass.", "The remaining notes are on the crystal's structure and ground state.", "r²SCAN can choose the wrong magnetic order, or give one to a crystal that really has none."], "caution": "Some of these results are doubtful; see the notes after them.", "structure": {"cell": {"a": 10.028, "b": 5.549, "c": 6.986, "beta": 93.66}, "sites": [["Sr", "2a", 0, 0, 0], ["Sr", "4i", 0.3315, 0, 0.6717], ["Cu", "2c", 0, 0, 0.5], ["Nb", "4i", 0.3425, 0, 0.1806], ["O", "2b", 0, 0.5, 0], ["O", "4e", 0.25, 0.25, 0], ["O", "4i", 0.1992, 0, 0.3435], ["O", "8j", 0.0632, 0.2461, 0.6828]], "relaxed_in": "r²SCAN", "starting_structure": "a calculated one from the Materials Project"}, "values": {"electron_mass_mₑ": 3.0, "electron_masses_by_direction_mₑ": {"at 26° from [101]": 1.9, "along b": 2.2, "at 6° from [10−1]": 27}, "electron_density_of_states_mass_mₑ": 5.5, "effective_density_of_conduction_states_at_300_K_per_cm3": 3.3e+20, "distance_to_the_next_conduction_band_of_its_spin_eV": 0.98, "hole_mass_mₑ": 1.7, "hole_masses_by_direction_mₑ": {"along [10−1]": 0.61, "at 22° from [101]": 14, "along b": 14}, "hole_density_of_states_mass_mₑ": 4.4, "effective_density_of_valence_states_at_300_K_per_cm3": 2.3e+20, "distance_to_the_next_valence_band_of_its_spin_eV": 0.33}, "ground_state": {"method": "r²SCAN", "program": "dft", "energy_above_hull_meV_per_atom": 15, "magnetic_order": "antiferromagnetic"}, "notes_on_the_results": {"notes": ["The gap of these bands, 1.35 eV, is well under HSE06's, 3.92, but HSE06 can overstate the gaps of such compounds, so either may be the nearer.", "The magnetic cell is twice as large as the crystal's primitive cell. That folds the bands, so the next band can be the same one, brought from another wavevector.", "The remaining notes are on the crystal's structure and ground state.", "Without a U, the gap in r²SCAN of a compound with moments on an open d shell can be several times too narrow."]}, "run_times": {"this_property": ["r²SCAN single point with band energies, 6 runs (30 atoms, 144 k-points, spin-polarised): from 47 s (bands at 1 k-point) to 2.9 min (bands at 297 k-points) on 16 vCPUs (AMD EPYC), summing to 12 min.", "BoltzTraP2, band interpolation and Boltzmann transport (30 atoms, 6 bands, 609 irreducible k-points): 8 s on 4 vCPUs (AMD EPYC).", "Together these used 3.1 vCPU-hours."]}}